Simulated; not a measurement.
{"formula": "Ba2HgS5", "space_group": "Pnma", "property": "an insulator's gap by GW with its levels iterated, and r²SCAN's screening held", "method": {"name": "evGW₀, starting from the crystal as relaxed in r²SCAN+rVV10", "program": "VASP 6.6.1; our DFT code", "as_run": ["evGW₀, by VASP on top of our DFT code's G₀W₀, on the structure that r²SCAN+rVV10 relaxed in our DFT code, without spin–orbit coupling or phonons. The levels in G are iterated, while the orbitals and the screening stay r²SCAN's."], "by_quantity": ["band gap, least direct gap: evGW₀"], "in_general": "The quasiparticle levels are put back into the Green's function until they reproduce themselves, while the orbitals and the screening stay r²SCAN's. That suits s and p semiconductors, and fails where r²SCAN's bands are poor. Spin–orbit coupling and phonons are left out. On nine simple solids it missed measured gaps, with phonons' effect removed, by 0.1 eV on average and 0.4 at worst. Our DFT code calculates the first step and VASP the further cycles. Our own scripts extrapolate the first step in plane waves and k-points, add the cycles' change, and interpolate onto denser bands."}, "notes": ["evGW₀, by VASP on top of our DFT code's G₀W₀, on the structure that r²SCAN+rVV10 relaxed in our DFT code, without spin–orbit coupling or phonons. The levels in G are iterated, while the orbitals and the screening stay r²SCAN's.", "Convergence: the first step is our DFT code's, extrapolated in its k-mesh and basis, with a remainder that is fitted to higher cutoffs in small cells. What the cycles add to it is VASP's, on 2 k-points with the screening cut off at 100 eV. The numerical error is about ±0.12 eV, its largest part from interpolating between the mesh's k-points."], "structure": {"cell": {"a": 12.203, "b": 8.611, "c": 8.334}, "sites": [["Ba", "8d", 0.1878, 0.0067, 0.1431], ["Hg", "4c", 0.4915, 0.25, 0.9845], ["S", "4c", 0.1771, 0.25, 0.4448], ["S", "4c", 0.3056, 0.25, 0.9097], ["S", "4c", 0.4725, 0.25, 0.4296], ["S", "8d", 0.068, 0.5499, 0.8024]], "relaxed_in": "r²SCAN+rVV10", "starting_structure": "a measured one from the Crystallography Open Database"}, "values": {"band_gap_by_evGW₀_in_eV": 3.49, "least_direct_gap_by_evGW₀_in_eV": 3.5}, "notes_on_the_results": {"notes": ["Band gap by evGW₀: 3.49 eV, indirect, from the zone-boundary point k = (0, 0, 0.5) to a point near k = (0, 0, 0.4). At their nearest, the two edges' k-points lie 0.08 Å⁻¹ apart. The least direct gap is 3.50 eV, at the zone-boundary point k = (0, 0, 0.5). Here k is in the reciprocal axes of the conventional cell.", "Between the two edge states r²SCAN gives a gap of 1.93 eV, one step of GW from it gives 3.26 and evGW₀ gives 3.49.", "One step keeps only the share Z of the correction, 0.77 at the top and 0.79 at the bottom, and iterating the levels restores part of the rest.", "Spin–orbit coupling changes r²SCAN's gap by under 0.02 eV, which isn't included."], "on_the_method": {"caveats": ["The numerical error is about ±0.12 eV, its largest part from interpolating between the mesh's k-points."], "uncertainty_of_the_calculation": {"band gap": "0.12 eV"}}}, "run_times": {"this_calculation": ["Our DFT code, G₀W₀@r²SCAN quasiparticle energies with their ground state, 2 runs (32 atoms): 68 s (4 k-points, 2,128 bands, 100 eV screening cutoff) and 92 s (1 k-point, 4,354 bands, 165 eV screening cutoff) on 16 vCPUs (AMD EPYC).", "Our DFT code, G₀W₀@r²SCAN quasiparticle energies with their ground state, 2 runs (32 atoms): 2.1 min (8 k-points, 2,128 bands, 100 eV screening cutoff) and 4.3 min (1 k-point, 8,476 bands, 260 eV screening cutoff) on 60 vCPUs (AMD EPYC).", "Our DFT code, G₀W₀@r²SCAN quasiparticle energies with their ground state, 2 runs (32 atoms, 1 k-point): 67 s (2,128 bands, 100 eV screening cutoff) and 79 s (2,279 bands, 105 eV screening cutoff) on 4 vCPUs (Intel Xeon).", "Our DFT code, r²SCAN+rVV10 single point with band energies (32 atoms, 18 k-points, bands at 1 k-point): 10 s on 16 vCPUs (Intel Xeon).", "Our DFT code, r²SCAN single point (32 atoms, 18 k-points): 36 s on 4 vCPUs (Intel Xeon).", "Our DFT code, r²SCAN single point (32 atoms, 75 k-points): 15 s on 16 vCPUs (AMD EPYC).", "Our DFT code, r²SCAN single point with band energies, 3 runs (32 atoms, 18 k-points): from 10 s (bands at 10 k-points) to 35 s (bands at 48 k-points) on 16 vCPUs, summing to 55 s.", "Our DFT code, r²SCAN single point with band energies (32 atoms, 18 k-points, bands at 1 k-point): 32 s on 4 vCPUs (Intel Xeon).", "Our DFT code, r²SCAN+SOC single point with band energies (32 atoms, 18 k-points, with a search for the band edges over many further k-points): 51 s on 16 vCPUs (AMD EPYC)."]}}